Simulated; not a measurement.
{"formula": "SrGaO(BO3)", "space_group": "Pbam", "property": "point defect", "of": {"defect": "B vacancy", "site_is_one_of": [["B", "4g", 0.2063, 0.425, 0], ["B", "4h", 0.0178, 0.1873, 0.5]]}, "method": {"name": "r²SCAN supercell at one k-point, searched from several starting structures in PBEsol, corrected for its size, and set against HSE06's band edges", "program": "VASP 6.6.1, with our DFT code for the band edges and the permittivity, and pydefect 0.10.1 for the correction"}, "notes": ["Only the nearest neighbours are listed, so longer bonds may be left out.", "The remaining notes are on the crystal's structure and ground state.", "The gap in r²SCAN is typically 20 to 30% too narrow, by our tests."], "caution": "Some of these results are doubtful; see the notes after them.", "structure": {"cell": {"a": 9.036, "b": 15.44, "c": 5.912}, "sites": [["Sr", "4g", 0.0726, 0.121, 0], ["Sr", "4h", 0.2138, 0.9796, 0.5], ["Ga", "8i", 0.0379, 0.6536, 0.2493], ["B", "4g", 0.2063, 0.425, 0], ["B", "4h", 0.0178, 0.1873, 0.5], ["O", "4g", 0.1547, 0.6454, 0], ["O", "4g", 0.1614, 0.9674, 0], ["O", "4h", 0.0294, 0.0993, 0.5], ["O", "4h", 0.1229, 0.6078, 0.5], ["O", "8i", 0.0105, 0.2309, 0.2956], ["O", "8i", 0.1406, 0.4034, 0.2037]], "relaxed_in": "r²SCAN", "starting_structure": "a calculated one from the Materials Project"}, "values": {"stable_charges": null, "transition_levels": null, "formation_energy_with_fermi_level_at_valence_band_top_eV": null, "formation_energy_with_fermi_level_in_mid_gap_eV": null}, "ground_state": {"method": "r²SCAN", "program": "our DFT code", "energy_above_hull_meV_per_atom": 5, "magnetic_order": "none"}, "notes_on_the_results": {"notes": ["By its imaginary polar vibration the perfect crystal would distort at 0 K, and these numbers are for the undistorted form.", "Charges from +3 to −3 were calculated, in a supercell of 112 atoms whose images lie 10.8 Å apart. There, at one mean-value k-point, away from Γ, VASP relaxed 46 defect structures with PBEsol, and then, with r²SCAN, the best at each charge that the defect held. A relaxation stops, often at its first step in the second functional, once it is predicted to gain under 4 meV more in the first or 8 meV in the second, and that gain is counted. One that runs out of steps may have up to 50 meV left. The size correction (after Kumagai and Oba) uses a static permittivity taken as 6 to 81 by axis. In our DFT code's perturbation theory with r²SCAN a polar vibration is imaginary, at 30i cm⁻¹, so the crystal has no static permittivity of its own, and that vibration is taken as real and very soft.", "The band edges are HSE06's, by our DFT code, 5.6 eV apart. Aligned by the mean electrostatic potential, HSE06's valence-band top lies 0.79 eV below r²SCAN's, and its conduction-band bottom 0.38 eV above r²SCAN's, whose gap is 4.43 eV with the supercell's settings. Unless it is said below, a deep level stays put while those edges move, so its depth changes by that edge's shift.", "The defect's levels aren't settled, since the perfect crystal itself may gain by the distortion that the defect sets off.", "What follows is what came out all the same, and none of it is settled. As the Fermi level rises through the gap, the defect's charge goes from +2 to +1, then 0, then −1, then −2, then −3. (+2/+1) lies 1.75 eV above the valence-band top and 3.84 eV below the conduction-band bottom. (+1/0) lies 2.34 eV above the valence-band top and 3.26 eV below the conduction-band bottom. (0/−1) lies 2.77 eV above the valence-band top and 2.83 eV below the conduction-band bottom. (−1/−2) lies 2.98 eV above the valence-band top and 2.61 eV below the conduction-band bottom. (−2/−3) lies 3.28 eV above the valence-band top and 2.32 eV below the conduction-band bottom.", "At a charge of −3, one O atom nearby moves 1.2 Å away from the site, and then has 1 Ga at 1.77 Å and 1 Sr at 2.33 Å, while 3 other O atoms move 0.8 to 1.2 Å away from the site. At a charge of −2, with one unpaired electron and 92% of the atoms' spin on two O, one Sr atom nearby moves 1.7 Å towards the site, and then has 4 O at 2.37 to 2.73 Å. At a charge of −1, its 3 nearest O (at first 1.38 Å away) move by up to 0.4 Å outwards and 0.3 Å inwards, and two O have formed a bond of 1.51 Å. At a charge of 0, with one unpaired electron and 86% of the atoms' spin on two O, one O atom nearby moves 1.6 Å, into the empty site, and then has 1 O at 1.36 Å, while one other O atom moves 1.2 Å. At a charge of +1, one O atom nearby moves 1.8 Å, into the empty site, and then has 2 O at 1.45 Å.", "At a charge of +3 it can rearrange, but the best such structure that was found misses being stable by 0.63 eV where it comes nearest: one Ga atom nearby moves 1.6 Å away from the site, and then has 4 O at 1.81 to 1.98 Å, and 3 atoms have between them formed 2 O–O bonds of 1.34 to 1.37 Å.", "Formation energy, not settled: 4.36 eV with the Fermi level in mid-gap (0.29 eV at the valence-band top and −3.37 eV at the conduction-band bottom), under the conditions of growth that favour the defect most, with a chemical potential, counted from the element at 0 K, of −5.18 eV for B, in equilibrium with O₂ gas at 1000 K and 1 bar, solid Sr₃(BO₃)₂ from the Materials Project and solid SrB₂O₄ (structure by analogy). Under the conditions that favour it least, it costs 3.41 eV more. Where the energy is below zero, the defect would form until it had moved the Fermi level. These energies put the crystal 1 meV per atom above its competing phases of other formulas, which is within the functional's error, so it is taken as level with them, which narrows the chemical potentials' range or fixes them.", "At a charge of 0 the defect can capture an electron from the conduction-band bottom, which frees 2.83 eV. Its luminescence isn't settled, since its levels aren't, so these numbers are only for information. The atoms then rearrange, by 14.6 amu^½ Å in mass-weighted distance, and give 1.90 eV to phonons, so the emission peaks at 0.93 eV. Of that relaxation, 0.59 eV is the correction for the cell's size, mostly for the ions' polarisation beyond it. The motion and its forces are only those within the cell. An atom moves by 1.5 Å or more, so that distance is too long if a like site lies nearer. By the forces that set off that motion, the phonons' mean energy is 73 meV, and so the Huang–Rhys factor is 26. That makes the band 0.88 eV wide at half its height in the cold, and 0.93 eV at 300 K. The two states' parabolas cross 0.11 eV up, which is the classical barrier to capture without light. Any error in HSE06's gap passes into these energies.", "It didn't settle on every site, so a lower one may have been missed. At a charge of −1 or above, the vacancy's holes can bond the anions around it in many ways. So further starting structures brought those anions together, or moved one towards the empty site. The most promising new structures, if any, were also relaxed in r²SCAN, and count where it finds them clearly lower. A still lower one isn't ruled out.", "The remaining notes are on the crystal's structure and ground state.", "The crystal's relaxation began in space group P2_12_12 with 56 atoms in the primitive cell, and ended within 0.03 Å of the higher symmetry of space group Pbam.", "The crystal lies 5 meV per atom above another structure of this formula, a measured one (COD 1511162) in space group Pccn."], "on_the_method": {"known_error": "This sort of defect wasn't checked systematically, but donors' levels deeper than 0.1 eV were 0.4 eV from measured ones on average, and anion vacancies' 0.6 eV; formation energies were 0.5 eV off for Schottky and Frenkel pairs, nearly all in halides, and a like calculation of neutral oxygen vacancies was 0.8 eV off."}}, "run_times": {"this_property": ["Our DFT code, r²SCAN single point (56 atoms, 12 k-points): 23 s on 4 vCPUs (AMD EPYC).", "Our DFT code, r²SCAN single point (56 atoms, 60 k-points): 18 s on 16 vCPUs (AMD EPYC).", "Our DFT code, HSE06 single point (56 atoms, 8 k-points): 3.3 min on 32 vCPUs (Intel Xeon).", "Our DFT code, r²SCAN single point with band energies (56 atoms, 30 k-points, bands at 4 k-points): 41 s on 16 vCPUs (Intel Xeon).", "Our DFT code, r²SCAN DFPT Γ-point phonons, permittivity and Born charges with their ground state (56 atoms, 12 k-points, further k-points of its own for the field's response): 6.4 min on 16 vCPUs (Intel Xeon).", "pydefect, finite-size charge corrections, 54 runs: 3 to 7 s each on 4 vCPUs, summing to 3.5 min.", "Its runs, timed or not, include those on the perfect crystal, and any on an element, but not those behind its hull of competing phases."]}}